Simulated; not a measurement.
{"formula": "Sr2CaPd2", "space_group": "Immm", "property": "orbital make-up of the electronic states", "method": {"name": "r²SCAN, with Löwdin's projections of the states", "program": "our DFT code", "known_error": "In our tests on 61 crystals, our DFT code and VASP agreed within 0.05 eV on a centre and 1 point on a share nine times in ten, but another choice of orbitals often changes a share by 10 to 60% of itself, and typically moves a centre by 0.1 eV, or by 0.3 for an early metal's d and 0.7 for a metal's p."}, "notes": ["Our DFT code projects the states on free atoms' orbitals, made orthogonal by Löwdin's method, and our own script averages over energy, so counts and shares are approximate.", "A shell's centre is the mean energy of the middle 80% of its filled states, over all its element's atoms, and its marks are the means around their 10% and 90% points. Its count includes its share of the bonds, so a formally empty shell has one too.", "Energies are from the Fermi level, and states are counted down to −12 eV. A shell may have gaps between its marks, so its centre is a mean and needn't be a level. Weight in a distant band can pull a mark far out, and the centre too.", "Densities of states are of both spins, and are converged to about 5%, except beside narrow peaks and in dips. Those at the Fermi level are averaged over about 0.1 eV, so beside a steep edge they take in its tail.", "The rest of the states lies in shells that aren't named, such as most elements' outer s, or in no orbital, as between the atoms. Most metals' empty p shells aren't projected on, so their neighbours' counts and shares take in part of that weight.", "The empty d shells of Sr and Ca are projected on for the shares, and not for the counts.", "The d shells of Sr and Ca are wide enough to take in part of the neighbours' states, so their weight at the Fermi level can be too high."], "values": {"filled_shells": {"Pd 4d": {"electrons_per_atom": 9.7, "centre_eV": -2.72, "lower_mark_eV": -3.3, "upper_mark_eV": -2.1}}, "states_at_the_fermi_level_per_eV_per_atom": 0.44, "mean_states_per_eV_per_atom_in_ranges_from_the_fermi_level": {"−1.5 to 0 eV": 0.4, "−0.3 to 0 eV": 0.42, "0 to 0.3 eV": 0.42, "0 to 1.5 eV": 0.81}, "shares_at_the_fermi_level_percent": {"Sr 4d": 39, "Ca 3d": 13, "Pd 4d": 12, "the rest": 37}, "states_at_the_fermi_level_per_eV_per_atom_of_its_element": {"Sr 4d": 0.42, "Ca 3d": 0.28, "Pd 4d": 0.13}}, "structure": {"cell": {"a": 4.292, "b": 6.839, "c": 10.003}, "sites": [["Sr", "4i", 0, 0, 0.3083], ["Ca", "2b", 0, 0.5, 0.5], ["Pd", "4g", 0, 0.2967, 0]], "relaxed_in": "r²SCAN", "starting_structure": "a calculated one from the Alexandria database"}, "ground_state": {"method": "r²SCAN", "program": "our DFT code", "energy_above_hull_meV_per_atom": 42, "magnetic_order": "none"}, "notes_on_the_results": {"notes": ["Within 1.5 eV of the Fermi level the density of states, per eV and atom and averaged over about 0.1 eV, is highest (1.49) at +1.40 eV. Within 1.5 eV of the Fermi level it is lowest (0.33) at −1.00 eV."]}, "run_times": {"this_property": ["Our DFT code, r²SCAN single point with density of states, 2 runs (5 atoms, 10×10×10 k-mesh, 18×18×18 k-mesh for the density of states): 31 to 36 s each on 16 vCPUs (AMD EPYC).", "Of these, the runs added for the analysis of the shells (methods run: r²SCAN) used 8.3 vCPU-minutes.", "Of these, the runs added for the analysis of the Fermi level (methods run: r²SCAN) used 9.6 vCPU-minutes.", "A calculation may also rest on runs that weren't added for it."]}}